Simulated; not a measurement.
{"material": "amorphous SiO₂/largely crystalline HfO₂ with an oxide layer of Nb", "family": "dipole layers between amorphous silica and largely crystalline hafnia", "design": {"dopant": "Nb", "codopant": null, "share": 50}, "added_cations_1e14_per_cm2": {"Nb": 7.26}, "method": "Learned potentials made this structure. NEP89 quenched the two films, and PET-MAD relaxed them, and then, with every mass set to 25 u, melted the middle of the stack at 5000 K, held it at 3200 K for 4.5 ps, cooled it to 1400 K in 9 ps and then to 100 K, and relaxed it. r²SCAN at 500 eV (PAW, Γ point, dipole correction) then relaxed it for up to 12 steps, towards 0.12 eV/Å. Atoms tagged 0 stayed where the potentials put them, and those tagged 2 moved as one body. The undoped stacks' and crystalline oxides' values were calculated beforehand in the DFT code, with the same PAW files. A threshold shift is the vacuum step of a blank, which is the same stack with a layer of HfO₂, less this stack's.", "check_against_measurements": "This method missed its check: for six elements, differences between mean shifts were 0.32 V off, where 0.25 was allowed and predicting no change gives 0.44. That supports a large change's direction, and not its size. The other quantities are unchecked. No measured shift was compared for Nb.", "limits": "There is no silicon channel, gate metal or fixed charge, and the layer was put at the interface by hand. The potentials have no explicit long-range electrostatics. PET-MAD's energies favour large dipoles more than r²SCAN's do, so it probably exaggerates differences between layers. The slab's free faces can set its gap. The melt's height is fixed by an assumed volume for each oxide, which the added thickness mostly repeats.", "note": "This is one small glass. Its step scatters from glass to glass by 0.6 to 1.2 V, depending on the layer, so only the mean of many is a prediction. A state's shares are as the DFT code divides it among the atoms, and another division would give other shares.", "zero_of_the_shifts": "The blank only adds HfO₂ to HfO₂, which should shift nothing, yet its vacuum step lies 0.26 ± 0.05 V from that of the stack with no layer, for an unknown cause. So the zero of these shifts is unsure by about that much, and those from the blank were mostly more negative than the measured ones. This layer's mean shift is negative from the blank and positive from the stack with no layer, so the calculation doesn't show which way it moves a threshold.", "threshold_shift_of_all_cells_V": {"mean": -0.194, "standard_error": 0.054, "cells": 128, "mean_from_the_stack_with_no_layer": 0.071}, "r2SCAN": {"vacuum_step_hafnia_less_silica_eV": -1.436, "slab_gap_eV": 2.98, "highest_filled_state_shares": {"O": 0.95, "Si": 0.0, "Hf": 0.04, "Nb": 0.0}, "lowest_empty_state_shares": {"O": 0.32, "Si": 0.01, "Hf": 0.02, "Nb": 0.66}, "threshold_shift_V": 0.485, "largest_force_left_eV_per_angstrom": 0.077, "dopants": {"Nb": {"effective_coordination_number": 4.43, "oxygen_bond_angstrom": 1.897, "share_of_its_oxygens_on_Si": 0.34, "share_of_its_oxygens_on_Hf": 0.38}}, "Si_O_Si_bridges": 43, "oxygens_on_one_Si": 10, "O_O_bonds": 0}, "structure_from_the_learned_potentials": {"cell_angstrom": [10.5, 10.5, 30.0], "elements": "O O O O Si O O Si O O O Si O O Si O O Si O O O O O O O O O O Si O Si O Si O O Si O Si O O O O Si O Si O O Si O O Si Si Si O O Si O O O O O Si Si O Si Si O Si Si Si O O O O O O O O O O Hf Hf Hf Hf Hf O Hf O O Hf Hf O O O O O O O O Hf O O O Hf Hf O Hf O O Hf Hf O Hf O O Hf O O O O O O Hf O O Hf Hf Hf O O Hf Hf Hf O Hf O O O O O O O O O Nb Nb O O O O Nb Nb O Nb O Nb O O O O O O O Nb O Nb O O O O O O", "tags": "0100001010110000100011001011011001110111011010101010100011111110001101102121212122212111221212222211221212211112222121111221121121112222111112211111111111111111111111111111", "positions_angstrom": [[1.927, 1.31, 7.815], [6.911, 0.251, 15.784], [3.949, 4.829, 6.043], [0.362, 1.265, 5.694], [1.901, 1.433, 6.182], [4.692, 8.739, 5.559], [5.863, 8.907, 14.023], [2.369, 4.428, 6.173], [10.408, 6.997, 16.31], [0.579, 6.617, 7.617], [4.191, 7.301, 12.467], [5.472, 7.395, 13.484], [9.398, 4.539, 7.394], [5.057, 4.369, 8.244], [8.849, 8.543, 6.239], [2.846, 0.21, 5.667], [0.816, 9.608, 12.149], [0.757, 1.27, 8.931], [10.086, 7.746, 5.518], [2.122, 8.178, 6.038], [8.793, 10.118, 12.728], [8.464, 5.084, 11.689], [7.41, 8.107, 5.606], [7.438, 3.297, 8.62], [5.508, 3.47, 10.657], [5.612, 6.641, 6.853], [4.849, 8.064, 9.887], [2.4, 8.202, 10.68], [5.364, 5.053, 6.813], [0.874, 4.051, 11.999], [4.028, 3.289, 11.295], [6.166, 9.104, 7.677], [8.04, 3.655, 7.143], [1.246, 0.029, 9.821], [0.375, 5.071, 9.729], [8.91, 8.56, 9.461], [9.86, 1.13, 8.126], [10.161, 9.42, 13.233], [4.03, 1.689, 11.504], [0.625, 2.534, 9.877], [2.357, 2.89, 5.62], [8.476, 10.063, 10.065], [6.6, 9.212, 15.451], [6.804, 4.389, 6.332], [1.243, 3.893, 10.437], [1.598, 4.3, 7.629], [4.266, 9.739, 11.822], [5.981, 8.136, 6.37], [6.564, 0.602, 11.66], [1.528, 5.65, 5.419], [5.042, 0.475, 11.135], [9.491, 1.085, 6.539], [6.212, 4.146, 9.372], [8.904, 10.156, 6.088], [3.611, 9.394, 7.865], [0.962, 7.053, 6.1], [3.621, 4.028, 12.708], [8.088, 7.535, 10.408], [6.643, 5.588, 9.951], [10.447, 8.318, 9.899], [6.676, 6.788, 12.54], [8.168, 0.451, 11.451], [3.91, 8.291, 11.219], [8.875, 8.168, 7.813], [4.966, 9.235, 8.756], [0.256, 5.11, 8.132], [0.75, 8.13, 18.952], [7.463, 6.261, 11.183], [3.306, 9.262, 6.266], [1.102, 9.157, 10.624], [5.139, 0.152, 9.542], [8.444, 2.309, 6.319], [2.543, 6.464, 24.519], [2.532, 0.089, 20.898], [2.539, 1.215, 24.522], [7.777, 8.201, 18.966], [6.041, 8.904, 24.578], [9.522, 2.659, 20.822], [4.288, 1.255, 22.568], [9.515, 7.801, 20.746], [9.542, 5.093, 23.048], [4.291, 2.508, 24.152], [0.792, 7.757, 24.15], [9.609, 4.057, 19.24], [7.79, 7.757, 24.149], [2.054, 4.049, 17.02], [0.806, 6.776, 20.496], [9.437, 0.073, 20.8], [7.79, 1.257, 22.567], [0.791, 2.507, 24.15], [0.803, 1.504, 20.483], [2.542, 8.905, 24.581], [0.829, 0.117, 18.988], [0.793, 3.978, 22.762], [0.787, 1.256, 22.566], [2.541, 3.656, 24.579], [9.54, 6.461, 24.52], [7.788, 6.507, 22.565], [8.5, 2.436, 18.628], [2.518, 9.363, 19.182], [6.039, 6.464, 24.52], [9.541, 3.653, 24.573], [2.601, 7.886, 20.626], [2.543, 10.343, 23.053], [9.573, 9.227, 19.251], [6.041, 1.215, 24.522], [6.041, 5.094, 23.049], [1.422, 5.401, 14.81], [9.669, 5.338, 20.871], [7.753, 6.688, 20.425], [4.347, 1.487, 20.406], [7.791, 9.23, 22.762], [6.041, 10.344, 23.052], [9.542, 8.901, 24.573], [6.042, 3.655, 24.576], [7.833, 1.501, 20.421], [4.289, 6.505, 22.563], [4.362, 7.956, 18.682], [5.944, 5.342, 20.814], [5.978, 7.868, 20.667], [4.206, 2.876, 18.872], [4.291, 3.978, 22.762], [4.291, 7.756, 24.15], [9.083, 2.028, 16.044], [7.263, 3.118, 13.596], [7.791, 2.508, 24.15], [5.975, 9.286, 19.195], [5.873, 4.197, 18.9], [4.291, 9.228, 22.763], [2.503, 5.322, 20.9], [2.558, 3.971, 19.261], [4.275, 6.689, 20.455], [9.543, 10.343, 23.05], [0.795, 9.23, 22.763], [2.541, 5.093, 23.05], [7.79, 3.98, 22.761], [6.088, 0.095, 20.883], [6.374, 2.914, 17.229], [6.19, 2.66, 20.331], [0.913, 5.529, 18.833], [2.585, 2.579, 20.762], [9.541, 1.211, 24.522], [0.79, 6.504, 22.565], [5.065, 6.708, 14.919], [9.177, 6.953, 14.886], [1.913, 4.063, 13.626], [0.813, 2.927, 19.036], [4.122, 5.376, 18.892], [6.002, 5.733, 17.319], [9.888, 7.808, 13.363], [0.675, 10.156, 16.526], [7.561, 1.571, 17.08], [1.06, 1.448, 16.702], [4.812, 6.957, 16.851], [2.04, 2.681, 14.73], [0.243, 2.98, 15.952], [8.652, 5.361, 14.388], [5.729, 8.716, 16.765], [7.819, 5.111, 19.089], [4.28, 0.024, 18.996], [8.803, 1.959, 11.595], [2.889, 6.721, 16.774], [10.026, 4.354, 17.002], [1.319, 5.758, 16.878], [2.228, 9.375, 17.073], [8.715, 3.53, 12.824], [2.863, 3.835, 10.285], [7.338, 0.313, 18.646], [9.534, 9.745, 17.257], [10.253, 3.294, 14.102], [7.868, 8.186, 15.419], [0.227, 9.916, 14.67]]}, "structure_after_r2SCAN": {"cell_angstrom": [10.5, 10.5, 30.0], "elements": "O O O O Si O O Si O O O Si O O Si O O Si O O O O O O O O O O Si O Si O Si O O Si O Si O O O O Si O Si O O Si O O Si Si Si O O Si O O O O O Si Si O Si Si O Si Si Si O O O O O O O O O O Hf Hf Hf Hf Hf O Hf O O Hf Hf O O O O O O O O Hf O O O Hf Hf O Hf O O Hf Hf O Hf O O Hf O O O O O O Hf O O Hf Hf Hf O O Hf Hf Hf O Hf O O O O O O O O O Nb Nb O O O O Nb Nb O Nb O Nb O O O O O O O Nb O Nb O O O O O O", "tags": "0100001010110000100011001011011001110111011010101010100011111110001101102121212122212111221212222211221212211112222121111221121121112222111112211111111111111111111111111111", "positions_angstrom": [[1.927, 1.31, 7.815], [7.02, -0.472, 15.665], [3.949, 4.829, 6.043], [0.362, 1.265, 5.694], [1.901, 1.433, 6.182], [4.692, 8.739, 5.559], [5.814, 8.378, 13.968], [2.369, 4.428, 6.173], [10.459, 6.378, 16.244], [0.579, 6.617, 7.617], [4.229, 6.987, 12.266], [5.461, 6.913, 13.335], [9.398, 4.539, 7.394], [5.057, 4.369, 8.244], [8.849, 8.543, 6.239], [2.846, 0.21, 5.667], [0.832, 9.447, 12.102], [0.757, 1.27, 8.931], [10.086, 7.746, 5.518], [2.122, 8.178, 6.038], [8.803, 9.736, 12.746], [8.481, 4.692, 11.52], [7.41, 8.107, 5.606], [7.438, 3.297, 8.62], [5.509, 3.34, 10.61], [5.612, 6.641, 6.853], [4.896, 8.001, 9.816], [2.455, 8.157, 10.588], [5.364, 5.053, 6.813], [0.862, 3.939, 11.981], [4.05, 3.123, 11.266], [6.166, 9.104, 7.677], [8.04, 3.655, 7.143], [1.251, 0.046, 9.85], [0.444, 5.085, 9.728], [8.956, 8.394, 9.464], [9.86, 1.13, 8.126], [10.215, 9.056, 13.17], [4.079, 1.534, 11.558], [0.563, 2.549, 9.837], [2.357, 2.89, 5.62], [8.408, 9.82, 10.094], [6.645, 8.515, 15.346], [6.804, 4.389, 6.332], [1.253, 3.858, 10.421], [1.598, 4.3, 7.629], [4.316, 9.535, 11.864], [5.981, 8.136, 6.37], [6.596, 0.376, 11.762], [1.528, 5.65, 5.419], [5.08, 0.306, 11.22], [9.491, 1.085, 6.539], [6.194, 4.083, 9.354], [8.904, 10.156, 6.088], [3.611, 9.394, 7.865], [0.962, 7.053, 6.1], [3.654, 3.832, 12.687], [8.305, 7.246, 10.411], [6.617, 5.524, 9.908], [10.527, 8.283, 9.799], [6.75, 6.406, 12.476], [8.186, 0.145, 11.513], [3.958, 8.134, 11.153], [8.875, 8.168, 7.813], [4.966, 9.235, 8.756], [0.256, 5.11, 8.132], [0.878, 7.237, 18.738], [7.581, 5.98, 11.119], [3.306, 9.262, 6.266], [1.156, 9.113, 10.559], [5.152, 0.099, 9.606], [8.444, 2.309, 6.319], [2.662, 5.521, 24.322], [2.625, -0.836, 20.695], [2.658, 0.272, 24.325], [7.909, 7.296, 18.76], [6.16, 7.961, 24.38], [9.653, 1.769, 20.68], [4.407, 0.311, 22.37], [9.634, 6.914, 20.548], [9.661, 4.15, 22.85], [4.41, 1.564, 23.954], [0.911, 6.813, 23.952], [9.729, 3.187, 19.093], [7.909, 6.814, 23.952], [2.095, 3.363, 16.854], [0.923, 5.912, 20.343], [9.582, -0.834, 20.585], [7.909, 0.314, 22.37], [0.91, 1.563, 23.953], [0.922, 0.613, 20.288], [2.661, 7.962, 24.384], [0.974, -0.739, 18.739], [0.912, 3.035, 22.564], [0.906, 0.312, 22.368], [2.66, 2.713, 24.382], [9.659, 5.518, 24.322], [7.907, 5.563, 22.368], [8.696, 1.527, 18.496], [2.667, 8.467, 18.981], [6.158, 5.52, 24.322], [9.66, 2.709, 24.376], [2.725, 6.979, 20.426], [2.662, 9.4, 22.855], [9.678, 8.334, 19.027], [6.16, 0.271, 24.325], [6.16, 4.15, 22.851], [1.455, 4.897, 14.772], [9.752, 4.449, 20.71], [7.874, 5.786, 20.235], [4.487, 0.603, 20.203], [7.91, 8.287, 22.564], [6.16, 9.4, 22.855], [9.661, 7.958, 24.376], [6.161, 2.712, 24.379], [7.961, 0.6, 20.249], [4.408, 5.561, 22.365], [4.481, 7.09, 18.513], [6.067, 4.429, 20.617], [6.108, 6.96, 20.466], [4.331, 1.99, 18.66], [4.41, 3.034, 22.565], [4.41, 6.812, 23.952], [9.323, 1.219, 15.908], [7.372, 2.788, 13.515], [7.91, 1.564, 23.953], [6.121, 8.406, 19.0], [5.988, 3.325, 18.681], [4.41, 8.285, 22.566], [2.628, 4.405, 20.708], [2.68, 3.082, 19.045], [4.401, 5.781, 20.271], [9.662, 9.4, 22.853], [0.914, 8.286, 22.566], [2.66, 4.149, 22.852], [7.91, 3.036, 22.563], [6.219, -0.811, 20.696], [6.602, 2.102, 17.066], [6.317, 1.758, 20.11], [0.962, 4.644, 18.742], [2.714, 1.665, 20.538], [9.66, 0.268, 24.325], [0.909, 5.561, 22.368], [5.045, 6.101, 14.708], [9.376, 6.477, 14.705], [1.945, 3.629, 13.553], [0.922, 2.058, 18.858], [4.243, 4.487, 18.709], [6.062, 4.933, 17.08], [10.026, 7.42, 13.205], [0.833, 9.513, 16.482], [7.796, 0.758, 16.923], [1.346, 0.782, 16.546], [4.879, 6.175, 16.658], [2.16, 2.157, 14.552], [0.441, 2.289, 15.8], [8.938, 4.88, 14.147], [5.84, 7.938, 16.662], [7.931, 4.226, 18.887], [4.412, -0.857, 18.817], [8.918, 1.597, 11.581], [2.953, 5.938, 16.74], [10.112, 3.629, 16.839], [1.311, 5.107, 16.842], [2.354, 8.584, 16.878], [8.823, 3.193, 12.743], [2.868, 3.671, 10.273], [7.476, -0.559, 18.474], [9.635, 9.017, 17.097], [10.382, 2.727, 13.984], [7.908, 7.5, 15.204], [0.312, 9.4, 14.631]]}, "run_times": ["melt and quench of 2 cells with the learned potential PET-MAD, 64 runs (172 atoms): 2,460 to 5,323 s each on 4 vCPUs (AMD EPYC, Intel Xeon).", "r²SCAN relaxation, 128 runs (172 atoms): 103 to 619 s each on 16 vCPUs (AMD EPYC, Intel Xeon).", "HSE06 single point, 4 runs (172 atoms): 422 to 573 s each on 16 vCPUs (AMD EPYC)."]}